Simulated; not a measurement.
{"formula": "Sr2MgAu3Sb4", "space_group": "P-4m2", "property": "relaxed structure and formation energy", "method": {"name": "r²SCAN+rVV10", "program": "dft"}, "notes": ["A learned potential took the relaxation's first steps, and DFT finished it. No distortion of lower symmetry was looked for, except any that an order of spins or orbitals brings, so the crystal may be unstable against one.", "The values with spin–orbit coupling rest on a further run, with no atom moved. All the others leave it out.", "The hull is built from a list of measured and predicted phases of these elements, in the same method. Most of those were relaxed by a learned potential and then loosely by DFT, which in a few left the potential's cell as it was.", "In our tests the cohesive energies of 22 transition metals missed by 0.4 eV per atom on average, and a compound carries its elements' errors in proportion.", "The states at the Fermi level are averaged over about 0.1 eV.", "A label such as Au1 counts that element's sites, in the structure's order.", "Our list of phases has no other structure of this formula, so none was compared."], "values": {"formation_energy_eV_per_atom": -0.624, "energy_above_hull_meV_per_atom": 115, "cohesive_energy_eV_per_atom": 3.46, "band_gap_eV": 0.0, "states_at_fermi_level_per_eV_per_atom": 0.14, "unenhanced_sommerfeld_coefficient_mJ_per_K2_per_mol_of_atoms": 0.32, "density_g_per_cm3": 8.16, "volume_Å3_per_atom": 25.99, "magnetic_order": "none", "formation_energy_with_spin_orbit_eV_per_atom": -0.626, "band_gap_with_spin_orbit_eV": 0.0, "states_at_fermi_level_with_spin_orbit_per_eV_per_atom": 0.14, "dimensions_of_bonding": 3, "is_polar": false, "nearest_neighbours_Å": {"Au–Sb": 2.65, "Mg–Sb": 2.85, "Sr–Au": 3.55}, "neighbours": {"Sr": "6 Au (4 at 3.55 and 2 at 3.84 Å), 8 Sb (4 at 3.62 and 4 at 3.68 Å) and 2 Mg at 3.84 Å", "Mg": "4 Sb at 2.85 Å, 4 Au at 3.33 Å and 4 Sr at 3.84 Å", "Au1": "4 Sb at 2.85 Å, 4 Mg at 3.33 Å and 4 Sr at 3.84 Å", "Au2": "5 Sb (1 at 2.65 and 4 at 2.84 Å) and 4 Sr at 3.55 Å", "Sb1 and Sb2": "4 Au at 2.84 Å, 4 Sb at 3.33 Å and 4 Sr at 3.68 Å [distorted cuboctahedron]", "Sb3": "3 Au (1 at 2.65 and 2 at 2.85 Å), 2 Mg at 2.85 Å and 4 Sr at 3.62 Å"}, "lowest_mixture_of_other_formulas": [{"formula": "SrAuSb", "space_group": "P6_3/mmc", "share_of_atoms": 0.6, "formation_energy_eV_per_atom": -1.002}, {"formula": "MgAuSb", "space_group": "F-43m", "share_of_atoms": 0.3, "formation_energy_eV_per_atom": -0.459, "structure_is_by_analogy": true}, {"formula": "Sb", "share_of_atoms": 0.1}], "energy_above_that_mixture_meV_per_atom": 115}, "structure": {"cell": {"a": 4.708, "c": 11.729}, "sites": [["Sr", "2g", 0, 0.5, 0.2591], ["Mg", "1a", 0, 0, 0], ["Au", "1b", 0.5, 0.5, 0], ["Au", "2g", 0, 0.5, 0.6362], ["Sb", "1c", 0.5, 0.5, 0.5], ["Sb", "1d", 0, 0, 0.5], ["Sb", "2g", 0, 0.5, 0.8625]], "relaxed_in": "r²SCAN+rVV10", "before_relaxation": {"source": "a calculated one from the Alexandria database", "space_group": "P-4m2", "cell": {"a": 4.752, "c": 11.955}, "sites": [["Sr", "2g", 0, 0.5, 0.2577], ["Mg", "1a", 0, 0, 0], ["Au", "1b", 0.5, 0.5, 0], ["Au", "2g", 0, 0.5, 0.6373], ["Sb", "1c", 0.5, 0.5, 0.5], ["Sb", "1d", 0, 0, 0.5], ["Sb", "2g", 0, 0.5, 0.8623]]}}, "notes_on_the_results": {"notes": ["The formation energy is relative to fcc Sr (ferromagnetic in r²SCAN+rVV10, unlike the real metal; the moments lower that metal by about 8 meV per Sr atom), hcp Mg, fcc Au and rhombohedral Sb.", "No lower state came from starting with parallel spins."], "on_the_method": {"known_error": "On compounds with a large volume per atom in our tests, it missed measured formation enthalpies by 0.06 eV per atom and volumes by 1.7% on average. Its competing phases and elements may have used any of our builds. Put on one zero, their energies agreed within 0.13 meV per atom in nine of ten, but about one magnetic run in fifty ended in another state."}}, "run_times": {"relaxation_and_ground_state": ["The learned potential PET-MAD, first guess at the structure, which DFT may not use (10 atoms): 16 s on 4 vCPUs (Intel Xeon).", "r²SCAN+rVV10 single point, 5 runs (10 atoms): from 19 s (32 k-points, spin-polarised) to 50 s (384 k-points) on 4 vCPUs (Intel Xeon), summing to 2.8 min.", "r²SCAN+rVV10 relaxation (10 atoms, 144 k-points, 5 steps): 9 s on 16 vCPUs (AMD EPYC).", "r²SCAN+rVV10 single point with band energies (10 atoms, 196 k-points, bands at 101 k-points): 34 s on 16 vCPUs (Intel Xeon).", "r²SCAN+rVV10 single point with density of states (10 atoms, 72 k-points, 576-point k-mesh for the density of states): 19 s on 16 vCPUs (Intel Xeon).", "r²SCAN+rVV10+SOC single point with density of states (10 atoms, 72 k-points, 576-point k-mesh for the density of states): 26 s on 16 vCPUs (AMD EPYC).", "Together these used 36 vCPU-minutes."]}}